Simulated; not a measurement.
{"series": "Cu adatoms on Ti(0001), under strain", "what_changes": "the biaxial strain", "about": "These values are gathered from the members' own records, and the series may have further members that aren't given here. A pair of members is compared in the methods that have both. The methods disagree on it if two put it in opposite orders, each by more than any stated margin, and it's otherwise too close to tell if one is within that margin. Signs are counted likewise. A percentage is null where the mean size is within the margin. Agreement between methods doesn't show that they're right.", "quantities": [{"quantity": "barrier for hopping, in the easiest direction, in eV", "methods_and_checks": [{"for": ["3% of biaxial compression", "1.5% of biaxial compression", "1.5% of biaxial tension", "3% of biaxial tension"], "about": "Plane-wave PAW in the DFT code. Sites and paths were searched on a learned potential that was corrected to each member's first method, and were converged in every semilocal one, while any hybrid's values are single points. A barrier for hopping is the highest saddle on the lowest route that was found from the adatom's lowest site to a copy of it, less that site's energy. On flat faces, mostly of metals, r²SCAN+rVV10's barriers have a median error of 26% against 87 measurements, which misses our mark of 20%. No strained, capped, alloyed or partly covered metal was among them."}, {"for": ["no strain"], "about": "Plane-wave PAW in the DFT code. Sites and paths were searched on a learned potential that was corrected to each member's first method, and were converged in every semilocal one, while any hybrid's values are single points. A barrier for hopping is the highest saddle on the lowest route that was found from the adatom's lowest site to a copy of it, less that site's energy. On flat faces, mostly of metals, r²SCAN+rVV10's barriers have a median error of 26% against 87 measurements, which misses our mark of 20%."}], "members": [{"member": "3% of biaxial compression", "note": "Its own record lists a doubt.", "PBEsol": 0.049, "r²SCAN+rVV10": 0.002}, {"member": "1.5% of biaxial compression", "note": "Its own record lists a doubt.", "PBEsol": 0.029, "RPBE": 0.02}, {"member": "no strain", "note": "Its own record lists a doubt.", "PBEsol": 0.029, "r²SCAN+rVV10": 0.023, "RPBE": 0.028}, {"member": "1.5% of biaxial tension", "PBEsol": 0.029, "r²SCAN+rVV10": 0.049, "RPBE": 0.031}, {"member": "3% of biaxial tension", "PBEsol": 0.037, "r²SCAN+rVV10": 0.065, "RPBE": 0.035}], "agreement": {"margin": 0.02, "all methods": {"on_each_member's_sign": {"agree": 3, "disagree": 0, "too_close_to_tell": 2}, "on_each_pair's_order": {"agree": 0, "disagree": 0, "too_close_to_tell": 9}}, "r²SCAN+rVV10 against PBEsol": {"on_each_member's_sign": {"agree": 3, "disagree": 0, "too_close_to_tell": 1}, "on_each_pair's_order": {"agree": 0, "disagree": 0, "too_close_to_tell": 6}, "mean_difference": -0.00125, "mean_absolute_difference_as_percent_of_the_mean_size": 70.1, "mean_absolute_difference_in_changes_between_members_as_percent_of_their_mean_size": null}, "RPBE against PBEsol": {"on_each_member's_sign": {"agree": 3, "disagree": 0, "too_close_to_tell": 1}, "on_each_pair's_order": {"agree": 0, "disagree": 0, "too_close_to_tell": 6}, "mean_difference": -0.0025, "mean_absolute_difference_as_percent_of_the_mean_size": 11.3, "mean_absolute_difference_in_changes_between_members_as_percent_of_their_mean_size": null}}}, {"quantity": "adsorption energy, in eV", "methods_and_checks": ["Plane-wave PAW in the DFT code. Sites and paths were searched on a learned potential that was corrected to each member's first method, and were converged in every semilocal one, while any hybrid's values are single points. An adsorption energy is from the clean slab and the free atom, and is negative where the atom binds. Against 26 measured adsorption energies of metal atoms, nearly all on metals, r²SCAN+rVV10's median error is 26% (0.53 eV; always guessing the measured median gives 15%), and it binds too strongly in 21. That misses our mark of 10%."], "members": [{"member": "3% of biaxial compression", "note": "Its own record lists a doubt.", "PBEsol": -3.992, "r²SCAN+rVV10": -3.713, "RPBE": -3.086}, {"member": "1.5% of biaxial compression", "note": "Its own record lists a doubt.", "PBEsol": -3.923, "r²SCAN+rVV10": -3.643, "RPBE": -3.066}, {"member": "no strain", "note": "Its own record lists a doubt.", "PBEsol": -3.883, "r²SCAN+rVV10": -3.616, "RPBE": -3.044}, {"member": "1.5% of biaxial tension", "PBEsol": -3.861, "r²SCAN+rVV10": -3.601, "RPBE": -3.019}, {"member": "3% of biaxial tension", "PBEsol": -3.839, "r²SCAN+rVV10": -3.588, "RPBE": -3.002}], "agreement": {"margin": 0.02, "all methods": {"on_each_member's_sign": {"agree": 5, "disagree": 0}, "on_each_pair's_order": {"agree": 7, "disagree": 0, "too_close_to_tell": 3}}, "r²SCAN+rVV10 against PBEsol": {"on_each_member's_sign": {"agree": 5, "disagree": 0}, "on_each_pair's_order": {"agree": 8, "disagree": 0, "too_close_to_tell": 2}, "mean_difference": 0.267, "mean_absolute_difference_as_percent_of_the_mean_size": 6.9, "mean_absolute_difference_in_changes_between_members_as_percent_of_their_mean_size": 20.9}, "RPBE against PBEsol": {"on_each_member's_sign": {"agree": 5, "disagree": 0}, "on_each_pair's_order": {"agree": 8, "disagree": 0, "too_close_to_tell": 2}, "mean_difference": 0.856, "mean_absolute_difference_as_percent_of_the_mean_size": 22.0, "mean_absolute_difference_in_changes_between_members_as_percent_of_their_mean_size": 42.4}}}]}